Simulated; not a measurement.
{"material": "amorphous Ga₀.₉Hf₀.₁O₁.₁₃N₀.₂₈ on In₂AsP", "family": "amorphous insulators on silicon, germanium and other cubic channels", "design": {"channel": "In2AsP", "host": "Ga", "guest": "Hf", "share": 0.1, "nitrogen": 0.2}, "what": "one periodic stack of amorphous Ga₀.₉Hf₀.₁O₁.₁₃N₀.₂₈ and In₂AsP(001), with two interfaces", "formula": "Ga67Hf7In48As20N23O92P20", "method": "A stack is periodic, with two abrupt interfaces on In₂AsP(001), and has no native oxide, interlayer, hydrogen or fixed charge. Both of the channel's faces end in In. The insulator has just enough extra anions to take the electrons of the faces' cut bonds. The channel is an unstrained, ordered cell of eight atoms, and not a random alloy. The insulator was melted and quenched between the faces by the learned potential PET-MAD, with every mass set to 25 u, under restraints that keep the channel whole, its back bonds free of anions, the anions apart and the film unpolarised. Then r²SCAN relaxed it for up to about eight steps at one k-point, with the channel's inner planes held, and lined up the two sides by the potentials at their atoms. The insulator's edges are medians over 6 cells of the glass alone, which PET-MAD quenched and r²SCAN relaxed. They are from PBE0 with 1/ε∞ of exact exchange, in one snapshot of PET-MAD's zero-point and 300 K vibrations. The channel's edges are HSE06's at r²SCAN's lattice, with the valence edge raised as spin–orbit coupling raises r²SCAN's. The code is our DFT code, but for the channel's lattice and spin–orbit shift and the glass's ε∞, which are VASP's.", "check_against_measurements": {"summary": "This method failed its check, against internal photoemission from one group on 12 channels and photoemission from seven groups on silicon. Between channels, a change in the insulator's conduction edge over the channel's valence edge was 0.68 eV off (root mean square), where 0.5 was allowed and predicting no change gives 0.70. A change of insulator was 0.69 eV off for electrons, against 0.64, and 0.87 for holes, against 0.92. Without silica, both were about twice as far off as predicting no change. Against internal photoemission, the conduction edges of insulators other than silica lay 0.5 eV too low on silicon, on average, and 0.5 eV too high on germanium. Barriers for holes were 0.7 eV too high on average, and Al₂O₃'s and HfO₂'s on silicon 0.9 to 2.3 eV too high. Nine of the alloy channels weren't compared, SiGe among them. The channel's gap, which the barrier for electrons subtracts, is unchecked, as are the density, the permittivity and the bonds.", "properties": {}}, "caveats": ["The potential feels no long-range field, and it sets where the ions near the interface end up, and so the interface's dipole. Melting eight pairs again in r²SCAN moved their mean barriers by up to 0.7 eV, and the standard errors leave that out.", "A stack has a gap if r²SCAN gives it over 0.3 eV at its one k-point. The others are averaged in, and the mean is unsound if they are the majority.", "By our own rule, a cell is partly crystallised if its cations' strongest Bragg peak is over half a perfect crystal's. Glassy ones have 0.15 to 0.4 of it, and some lie between.", "The hybrid's gaps of these glasses can miss those of real films by about 2 eV either way. Silica's is 9.9 eV against a measured 8.9 (Afanas'ev and Stesmans, 2000)."], "this_stack": {"electron_barrier_ev": 1.305, "hole_barrier_ev": 1.878, "r2scan_gap_at_one_k_point_ev": 1.35}, "mean_of_all_stacks": {"electron_barrier_ev": 1.243, "hole_barrier_ev": 1.94, "percent_with_a_gap": 100.0}, "partly_crystallised": false, "strongest_bragg_peak_of_the_cations": 0.199, "mean_atom_of_the_channel_faces": {"bonds_to_insulator_anions": 2.312, "bonds_to_insulator_cations": 0.375, "bonds_along_the_face": 0.0, "share_with_under_four_bonds": 0.062}, "largest_force_left_ev_angstrom": 0.149, "quench_ps": 14.4, "structure_from_learned_potential": {"lattice_angstrom": [[12.012, 0.0, 0.0], [0.0, 12.012, 0.0], [0.0, 0.0, 33.873]], "sites_fractional": [["In", 0.9916, 0.0012, 0.4403], ["In", 0.1991, 0.2243, 0.437], ["In", 0.0348, 0.5264, 0.4403], ["In", 0.2702, 0.7678, 0.4382], ["In", 0.4944, 0.9908, 0.4492], ["In", 0.8021, 0.2835, 0.4498], ["In", 0.5449, 0.5263, 0.447], ["In", 0.7353, 0.797, 0.4403], ["P", 0.1275, 0.3831, 0.3945], ["As", 0.3715, 0.1244, 0.4026], ["P", 0.1269, 0.8815, 0.3996], ["As", 0.3895, 0.6213, 0.3994], ["P", 0.6416, 0.3771, 0.4047], ["As", 0.8767, 0.1374, 0.3971], ["P", 0.6133, 0.897, 0.3914], ["As", 0.8727, 0.6422, 0.4055], ["In", 0.0071, 0.2552, 0.3521], ["In", 0.2495, 0.0033, 0.3542], ["In", 0.0043, 0.7513, 0.3559], ["In", 0.256, 0.5063, 0.3535], ["In", 0.5075, 0.2544, 0.358], ["In", 0.7504, 0.0088, 0.3523], ["In", 0.5067, 0.7508, 0.3532], ["In", 0.7521, 0.5068, 0.357], ["P", 0.125, 0.125, 0.3103], ["As", 0.375, 0.375, 0.3103], ["P", 0.125, 0.625, 0.3103], ["As", 0.375, 0.875, 0.3103], ["P", 0.625, 0.125, 0.3103], ["As", 0.875, 0.375, 0.3103], ["P", 0.625, 0.625, 0.3103], ["As", 0.875, 0.875, 0.3103], ["In", 0.004, 0.0, 0.266], ["In", 0.246, 0.25, 0.266], ["In", 0.004, 0.5, 0.266], ["In", 0.246, 0.75, 0.266], ["In", 0.504, 0.0, 0.266], ["In", 0.746, 0.25, 0.266], ["In", 0.504, 0.5, 0.266], ["In", 0.746, 0.75, 0.266], ["P", 0.125, 0.375, 0.2216], ["As", 0.375, 0.125, 0.2216], ["P", 0.125, 0.875, 0.2216], ["As", 0.375, 0.625, 0.2216], ["P", 0.625, 0.375, 0.2216], ["As", 0.875, 0.125, 0.2216], ["P", 0.625, 0.875, 0.2216], ["As", 0.875, 0.625, 0.2216], ["In", 0.004, 0.25, 0.1773], ["In", 0.246, 0.0, 0.1773], ["In", 0.004, 0.75, 0.1773], ["In", 0.246, 0.5, 0.1773], ["In", 0.504, 0.25, 0.1773], ["In", 0.746, 0.0, 0.1773], ["In", 0.504, 0.75, 0.1773], ["In", 0.746, 0.5, 0.1773], ["P", 0.125, 0.125, 0.133], ["As", 0.375, 0.375, 0.133], ["P", 0.125, 0.625, 0.133], ["As", 0.375, 0.875, 0.133], ["P", 0.625, 0.125, 0.133], ["As", 0.875, 0.375, 0.133], ["P", 0.625, 0.625, 0.133], ["As", 0.875, 0.875, 0.133], ["In", 0.0045, 0.9982, 0.0864], ["In", 0.2467, 0.2473, 0.0875], ["In", 0.0106, 0.4981, 0.0866], ["In", 0.2461, 0.7416, 0.0879], ["In", 0.509, 0.0026, 0.0892], ["In", 0.7524, 0.2394, 0.0887], ["In", 0.503, 0.5016, 0.0904], ["In", 0.7506, 0.7473, 0.0883], ["P", 0.135, 0.3746, 0.0396], ["As", 0.3744, 0.114, 0.0437], ["P", 0.1132, 0.854, 0.0433], ["As", 0.3647, 0.6027, 0.0426], ["P", 0.6304, 0.3756, 0.0487], ["As", 0.8632, 0.1079, 0.0384], ["P", 0.6333, 0.8794, 0.0459], ["As", 0.8784, 0.6232, 0.0435], ["In", 0.9793, 0.2639, 0.0052], ["In", 0.2612, 0.9443, 0.0031], ["In", 0.9859, 0.7425, 0.9893], ["In", 0.2544, 0.4847, 0.9822], ["In", 0.4776, 0.2828, 0.0116], ["In", 0.7585, 0.9495, 0.9856], ["In", 0.5014, 0.7437, 0.0122], ["In", 0.742, 0.4987, 0.0011], ["N", 0.413, 0.3751, 0.9608], ["Ga", 0.3488, 0.7174, 0.9333], ["Ga", 0.2992, 0.9088, 0.8544], ["N", 0.3846, 0.8631, 0.4775], ["O", 0.7185, 0.3304, 0.8584], ["O", 0.0481, 0.5858, 0.7001], ["N", 0.7083, 0.5389, 0.5755], ["Ga", 0.7581, 0.0037, 0.4949], ["O", 0.9824, 0.0873, 0.5639], ["Ga", 0.8404, 0.1597, 0.5509], ["Ga", 0.8176, 0.4831, 0.6763], ["O", 0.2172, 0.082, 0.9719], ["O", 0.5682, 0.9686, 0.8591], ["N", 0.3217, 0.5653, 0.8036], ["O", 0.1066, 0.6288, 0.8559], ["Ga", 0.2472, 0.6294, 0.7547], ["Ga", 0.2014, 0.2384, 0.616], ["Ga", 0.7978, 0.2958, 0.7343], ["O", 0.9638, 0.3756, 0.465], ["N", 0.5362, 0.5773, 0.7415], ["O", 0.1563, 0.9061, 0.8346], ["N", 0.2699, 0.0992, 0.6063], ["O", 0.6359, 0.9156, 0.4808], ["O", 0.7974, 0.2213, 0.9236], ["O", 0.8255, 0.7944, 0.9602], ["O", 0.007, 0.0248, 0.792], ["O", 0.5262, 0.9454, 0.7825], ["N", 0.9614, 0.9928, 0.6587], ["Ga", 0.2808, 0.196, 0.8392], ["O", 0.9866, 0.5972, 0.7701], ["O", 0.1794, 0.9437, 0.5493], ["O", 0.6489, 0.3204, 0.7349], ["Ga", 0.5731, 0.4431, 0.7132], ["Ga", 0.5709, 0.0699, 0.5468], ["O", 0.9999, 0.7402, 0.6385], ["Ga", 0.47, 0.58, 0.5421], ["O", 0.4431, 0.352, 0.7154], ["Ga", 0.4666, 0.0742, 0.8767], ["Ga", 0.9412, 0.6859, 0.727], ["O", 0.86, 0.9142, 0.4688], ["O", 0.1624, 0.251, 0.5587], ["O", 0.257, 0.7509, 0.8874], ["O", 0.7157, 0.8397, 0.8162], ["O", 0.7217, 0.0387, 0.5472], ["Ga", 0.6693, 0.6515, 0.7148], ["O", 0.0634, 0.2106, 0.7326], ["O", 0.921, 0.9681, 0.866], ["Ga", 0.8599, 0.5717, 0.579], ["O", 0.8421, 0.1793, 0.699], ["Ga", 0.843, 0.6151, 0.8852], ["O", 0.3852, 0.8051, 0.8288], ["N", 0.3857, 0.8382, 0.9731], ["Ga", 0.4442, 0.6633, 0.7054], ["Hf", 0.8531, 0.9346, 0.805], ["Ga", 0.9101, 0.4082, 0.5136], ["Ga", 0.5623, 0.6225, 0.8773], ["O", 0.8579, 0.2611, 0.7829], ["O", 0.6026, 0.6887, 0.4602], ["Ga", 0.2532, 0.3518, 0.5311], ["Ga", 0.7595, 0.3625, 0.9121], ["Ga", 0.5664, 0.3422, 0.8492], ["Hf", 0.8145, 0.0086, 0.6946], ["O", 0.031, 0.8199, 0.7201], ["O", 0.5621, 0.3189, 0.6393], ["O", 0.5673, 0.7625, 0.6984], ["O", 0.7034, 0.6599, 0.901], ["O", 0.4403, 0.1244, 0.7484], ["N", 0.3269, 0.2995, 0.8018], ["Ga", 0.9811, 0.4682, 0.9445], ["O", 0.8924, 0.4032, 0.9821], ["Hf", 0.1358, 0.101, 0.5327], ["Ga", 0.5228, 0.0832, 0.7066], ["O", 0.9092, 0.3112, 0.5562], ["Hf", 0.9216, 0.126, 0.9079], ["O", 0.5405, 0.4656, 0.8819], ["O", 0.1736, 0.7307, 0.7881], ["N", 0.9131, 0.3966, 0.7118], ["O", 0.5909, 0.7219, 0.6195], ["Ga", 0.9281, 0.8685, 0.9125], ["Ga", 0.9914, 0.6659, 0.8203], ["N", 0.5475, 0.7271, 0.5441], ["Ga", 0.6789, 0.7368, 0.9474], ["Ga", 0.0382, 0.4711, 0.7429], ["O", 0.1409, 0.6881, 0.5531], ["Ga", 0.9591, 0.1012, 0.6202], ["N", 0.2681, 0.2136, 0.8998], ["O", 0.7626, 0.8641, 0.6595], ["N", 0.3576, 0.0576, 0.8347], ["O", 0.963, 0.807, 0.8002], ["O", 0.2303, 0.6312, 0.95], ["Ga", 0.2283, 0.0612, 0.9203], ["Ga", 0.4218, 0.0655, 0.6193], ["O", 0.2093, 0.5956, 0.6239], ["Ga", 0.3352, 0.5003, 0.6264], ["O", 0.0188, 0.2233, 0.9446], ["O", 0.7776, 0.6841, 0.7516], ["O", 0.3113, 0.714, 0.7182], ["O", 0.9329, 0.1967, 0.8527], ["N", 0.4645, 0.4976, 0.5898], ["Ga", 0.3786, 0.0099, 0.7809], ["Ga", 0.9841, 0.2546, 0.6902], ["O", 0.4798, 0.0966, 0.9347], ["O", 0.7635, 0.3982, 0.4965], ["N", 0.1799, 0.4796, 0.5294], ["O", 0.8736, 0.4709, 0.9038], ["O", 0.7558, 0.0755, 0.819], ["Ga", 0.2538, 0.6801, 0.8357], ["O", 0.8217, 0.1513, 0.4946], ["O", 0.471, 0.9531, 0.5526], ["N", 0.6419, 0.015, 0.6893], ["Ga", 0.207, 0.9643, 0.6057], ["O", 0.4262, 0.1365, 0.6691], ["O", 0.6639, 0.4325, 0.9484], ["N", 0.5764, 0.6692, 0.8241], ["Ga", 0.9529, 0.3521, 0.608], ["O", 0.0934, 0.1149, 0.475], ["O", 0.5295, 0.125, 0.4956], ["Ga", 0.6678, 0.4353, 0.5363], ["N", 0.6629, 0.5233, 0.6763], ["O", 0.936, 0.735, 0.8845], ["Hf", 0.4705, 0.2825, 0.7714], ["O", 0.535, 0.4169, 0.8025], ["O", 0.3002, 0.0792, 0.5131], ["Ga", 0.5057, 0.7679, 0.4929], ["O", 0.3417, 0.9619, 0.9045], ["O", 0.3956, 0.3017, 0.545], ["Ga", 0.6076, 0.0502, 0.8124], ["Ga", 0.7943, 0.222, 0.8307], ["Ga", 0.4064, 0.2519, 0.9246], ["Hf", 0.0265, 0.22, 0.7883], ["O", 0.5163, 0.151, 0.5888], ["O", 0.1298, 0.4183, 0.9392], ["O", 0.1546, 0.6465, 0.4628], ["Ga", 0.5415, 0.8325, 0.8227], ["Ga", 0.2134, 0.7399, 0.5985], ["O", 0.8297, 0.9545, 0.7475], ["O", 0.3753, 0.6351, 0.5032], ["O", 0.1981, 0.4852, 0.7422], ["Ga", 0.331, 0.9252, 0.5278], ["O", 0.0102, 0.6149, 0.947], ["Ga", 0.0792, 0.5458, 0.5624], ["O", 0.5744, 0.2005, 0.8092], ["O", 0.8699, 0.9955, 0.9407], ["O", 0.0807, 0.3793, 0.7916], ["Ga", 0.0654, 0.0258, 0.8458], ["Ga", 0.4896, 0.3272, 0.587], ["O", 0.5447, 0.4819, 0.5072], ["Ga", 0.5168, 0.4851, 0.9371], ["Ga", 0.7307, 0.6876, 0.8043], ["Ga", 0.1085, 0.6933, 0.9101], ["O", 0.6185, 0.8847, 0.9481], ["O", 0.6405, 0.6486, 0.9896], ["N", 0.0397, 0.2425, 0.6357], ["Ga", 0.6755, 0.6935, 0.5724], ["N", 0.1913, 0.8481, 0.6378], ["O", 0.3352, 0.7996, 0.5719], ["Hf", 0.1123, 0.8829, 0.7726], ["N", 0.3139, 0.343, 0.6308], ["O", 0.8411, 0.6089, 0.8306], ["O", 0.8407, 0.6454, 0.6813], ["Ga", 0.4202, 0.2902, 0.6665], ["O", 0.8155, 0.3766, 0.6344], ["N", 0.9888, 0.5109, 0.6077], ["Ga", 0.5708, 0.561, 0.6299], ["O", 0.0622, 0.8264, 0.939], ["O", 0.089, 0.0573, 0.8989], ["O", 0.8091, 0.1665, 0.6067], ["O", 0.2942, 0.2917, 0.4815], ["Ga", 0.4728, 0.9442, 0.946], ["O", 0.2519, 0.9575, 0.7594], ["O", 0.1368, 0.1608, 0.8276], ["Ga", 0.1475, 0.2755, 0.9248], ["Ga", 0.4822, 0.565, 0.7943], ["Ga", 0.2387, 0.4225, 0.7914], ["Ga", 0.0638, 0.5981, 0.6481], ["Ga", 0.6052, 0.8767, 0.6642], ["Ga", 0.3976, 0.1953, 0.5051], ["Ga", 0.0572, 0.8686, 0.6658], ["N", 0.4854, 0.6417, 0.9259], ["Ga", 0.4832, 0.8204, 0.5862], ["O", 0.6417, 0.3086, 0.5663], ["Ga", 0.2252, 0.6171, 0.5102], ["O", 0.4881, 0.9213, 0.6295], ["O", 0.4924, 0.2359, 0.8798], ["O", 0.4356, 0.5673, 0.6621], ["O", 0.9411, 0.5497, 0.5315], ["Ga", 0.7032, 0.2797, 0.6171], ["O", 0.8231, 0.7264, 0.5871], ["Ga", 0.8476, 0.7543, 0.6402]]}, "structure_after_r2scan": {"lattice_angstrom": [[12.012, 0.0, 0.0], [0.0, 12.012, 0.0], [0.0, 0.0, 33.873]], "sites_fractional": [["In", 0.981, 0.9952, 0.4409], ["In", 0.1873, 0.2142, 0.4363], ["In", 0.0373, 0.5108, 0.4472], ["In", 0.2693, 0.7632, 0.4402], ["In", 0.48, 0.9952, 0.4488], ["In", 0.7876, 0.2782, 0.4497], ["In", 0.5395, 0.5313, 0.4478], ["In", 0.7393, 0.7855, 0.4373], ["P", 0.1229, 0.3797, 0.3957], ["As", 0.3648, 0.126, 0.4012], ["P", 0.1235, 0.8788, 0.401], ["As", 0.3865, 0.6209, 0.3997], ["P", 0.6349, 0.3788, 0.4047], ["As", 0.8711, 0.1347, 0.3974], ["P", 0.6113, 0.8961, 0.3929], ["As", 0.8771, 0.6307, 0.4069], ["In", 0.0035, 0.2522, 0.3526], ["In", 0.2448, 0.9988, 0.3543], ["In", 0.0026, 0.7476, 0.357], ["In", 0.2527, 0.503, 0.3544], ["In", 0.5067, 0.2552, 0.3578], ["In", 0.7475, 0.0056, 0.3525], ["In", 0.5054, 0.7503, 0.3536], ["In", 0.7512, 0.5051, 0.3575], ["P", 0.125, 0.125, 0.3103], ["As", 0.375, 0.375, 0.3103], ["P", 0.125, 0.625, 0.3103], ["As", 0.375, 0.875, 0.3103], ["P", 0.625, 0.125, 0.3103], ["As", 0.875, 0.375, 0.3103], ["P", 0.625, 0.625, 0.3103], ["As", 0.875, 0.875, 0.3103], ["In", 0.004, 0.0, 0.266], ["In", 0.246, 0.25, 0.266], ["In", 0.004, 0.5, 0.266], ["In", 0.246, 0.75, 0.266], ["In", 0.504, 0.0, 0.266], ["In", 0.746, 0.25, 0.266], ["In", 0.504, 0.5, 0.266], ["In", 0.746, 0.75, 0.266], ["P", 0.125, 0.375, 0.2216], ["As", 0.375, 0.125, 0.2216], ["P", 0.125, 0.875, 0.2216], ["As", 0.375, 0.625, 0.2216], ["P", 0.625, 0.375, 0.2216], ["As", 0.875, 0.125, 0.2216], ["P", 0.625, 0.875, 0.2216], ["As", 0.875, 0.625, 0.2216], ["In", 0.004, 0.25, 0.1773], ["In", 0.246, 0.0, 0.1773], ["In", 0.004, 0.75, 0.1773], ["In", 0.246, 0.5, 0.1773], ["In", 0.504, 0.25, 0.1773], ["In", 0.746, 0.0, 0.1773], ["In", 0.504, 0.75, 0.1773], ["In", 0.746, 0.5, 0.1773], ["P", 0.125, 0.125, 0.133], ["As", 0.375, 0.375, 0.133], ["P", 0.125, 0.625, 0.133], ["As", 0.375, 0.875, 0.133], ["P", 0.625, 0.125, 0.133], ["As", 0.875, 0.375, 0.133], ["P", 0.625, 0.625, 0.133], ["As", 0.875, 0.875, 0.133], ["In", 0.0001, 0.0014, 0.0864], ["In", 0.2448, 0.248, 0.0878], ["In", 0.002, 0.5044, 0.0859], ["In", 0.2493, 0.7401, 0.0884], ["In", 0.5083, 0.0021, 0.0897], ["In", 0.7528, 0.239, 0.0887], ["In", 0.5049, 0.5014, 0.091], ["In", 0.7529, 0.7464, 0.0866], ["P", 0.1217, 0.3683, 0.0415], ["As", 0.377, 0.1181, 0.0441], ["P", 0.1169, 0.857, 0.0461], ["As", 0.3621, 0.5949, 0.0449], ["P", 0.6317, 0.3778, 0.0489], ["As", 0.8541, 0.1038, 0.0385], ["P", 0.6213, 0.8723, 0.0457], ["As", 0.8826, 0.6317, 0.0382], ["In", 0.9618, 0.2652, 0.0053], ["In", 0.2577, 0.9589, 0.0065], ["In", 0.0438, 0.7261, 0.9888], ["In", 0.2383, 0.4744, 0.988], ["In", 0.4777, 0.287, 0.0117], ["In", 0.7343, 0.9438, 0.9858], ["In", 0.4835, 0.7417, 0.0097], ["In", 0.7312, 0.5064, 0.9996], ["N", 0.394, 0.3671, 0.9627], ["Ga", 0.3078, 0.7095, 0.9396], ["Ga", 0.271, 0.9162, 0.8539], ["N", 0.3807, 0.8614, 0.4776], ["O", 0.6922, 0.3275, 0.8587], ["O", 0.0343, 0.5732, 0.6978], ["N", 0.6846, 0.5327, 0.5776], ["Ga", 0.7441, 0.9985, 0.4959], ["O", 0.966, 0.0838, 0.5645], ["Ga", 0.824, 0.1562, 0.5511], ["Ga", 0.792, 0.4782, 0.678], ["O", 0.1958, 0.0876, 0.9736], ["O", 0.5395, 0.9635, 0.8591], ["N", 0.2911, 0.5591, 0.8052], ["O", 0.0669, 0.6224, 0.8507], ["Ga", 0.2192, 0.6225, 0.7561], ["Ga", 0.1804, 0.2336, 0.6153], ["Ga", 0.7736, 0.2891, 0.7344], ["O", 0.9436, 0.367, 0.4659], ["N", 0.5015, 0.5707, 0.7424], ["O", 0.1267, 0.8983, 0.8375], ["N", 0.246, 0.0926, 0.6048], ["O", 0.6166, 0.9169, 0.4831], ["O", 0.7721, 0.2226, 0.9253], ["O", 0.7968, 0.7979, 0.9563], ["O", 0.9794, 0.018, 0.7941], ["O", 0.4928, 0.9353, 0.7836], ["N", 0.9363, 0.9857, 0.6588], ["Ga", 0.2515, 0.1932, 0.841], ["O", 0.9568, 0.5898, 0.7662], ["O", 0.1636, 0.9379, 0.5462], ["O", 0.6255, 0.3167, 0.736], ["Ga", 0.5472, 0.4377, 0.7147], ["Ga", 0.553, 0.0701, 0.5467], ["O", 0.9788, 0.7342, 0.6394], ["Ga", 0.4503, 0.5819, 0.5414], ["O", 0.4193, 0.3433, 0.7159], ["Ga", 0.4493, 0.0817, 0.8739], ["Ga", 0.9328, 0.6769, 0.7216], ["O", 0.8445, 0.91, 0.4685], ["O", 0.143, 0.2516, 0.558], ["O", 0.2155, 0.7097, 0.8935], ["O", 0.6858, 0.8364, 0.8175], ["O", 0.704, 0.0371, 0.5475], ["Ga", 0.6332, 0.6474, 0.7174], ["O", 0.0354, 0.2033, 0.7343], ["O", 0.8908, 0.9638, 0.8683], ["Ga", 0.8361, 0.5643, 0.5808], ["O", 0.8172, 0.1729, 0.6989], ["Ga", 0.811, 0.613, 0.8845], ["O", 0.3505, 0.7974, 0.8355], ["N", 0.3618, 0.8374, 0.9743], ["Ga", 0.4121, 0.6567, 0.7056], ["Hf", 0.8252, 0.9278, 0.807], ["Ga", 0.8869, 0.4039, 0.5138], ["Ga", 0.5241, 0.622, 0.8794], ["O", 0.8302, 0.2541, 0.7832], ["O", 0.605, 0.6911, 0.4617], ["Ga", 0.2259, 0.3536, 0.5277], ["Ga", 0.7352, 0.3624, 0.9124], ["Ga", 0.5408, 0.3451, 0.8505], ["Hf", 0.7897, 0.0019, 0.6959], ["O", 0.0116, 0.8145, 0.7194], ["O", 0.5404, 0.3165, 0.6393], ["O", 0.5334, 0.7578, 0.6989], ["O", 0.6699, 0.6571, 0.8995], ["O", 0.4115, 0.1189, 0.7478], ["N", 0.2995, 0.2928, 0.8025], ["Ga", 0.9654, 0.4678, 0.943], ["O", 0.8804, 0.4081, 0.9826], ["Hf", 0.1206, 0.0983, 0.5333], ["Ga", 0.4956, 0.0774, 0.7062], ["O", 0.8874, 0.3079, 0.5567], ["Hf", 0.8962, 0.1267, 0.9093], ["O", 0.5125, 0.4653, 0.8831], ["O", 0.1488, 0.7277, 0.7883], ["N", 0.8889, 0.3887, 0.7119], ["O", 0.5668, 0.7171, 0.6203], ["Ga", 0.8947, 0.8665, 0.9172], ["Ga", 0.9543, 0.6555, 0.8155], ["N", 0.5307, 0.7268, 0.5442], ["Ga", 0.6578, 0.7393, 0.9452], ["Ga", 0.0132, 0.4598, 0.7424], ["O", 0.1223, 0.6768, 0.5535], ["Ga", 0.9371, 0.0964, 0.6208], ["N", 0.2444, 0.2073, 0.9005], ["O", 0.7378, 0.8548, 0.662], ["N", 0.3329, 0.0566, 0.8354], ["O", 0.9346, 0.8011, 0.7998], ["O", 0.2061, 0.6429, 0.9749], ["Ga", 0.1992, 0.0557, 0.9222], ["Ga", 0.3993, 0.062, 0.6181], ["O", 0.1909, 0.5893, 0.6235], ["Ga", 0.3151, 0.4947, 0.6263], ["O", 0.9947, 0.2293, 0.944], ["O", 0.739, 0.6783, 0.7532], ["O", 0.2788, 0.7063, 0.7183], ["O", 0.9039, 0.1927, 0.8531], ["N", 0.4428, 0.4984, 0.5896], ["Ga", 0.3505, 0.0096, 0.781], ["Ga", 0.9605, 0.2469, 0.6906], ["O", 0.4471, 0.0885, 0.9312], ["O", 0.7411, 0.3911, 0.4969], ["N", 0.1335, 0.4716, 0.518], ["O", 0.8483, 0.4719, 0.9045], ["O", 0.7286, 0.0699, 0.8195], ["Ga", 0.223, 0.6737, 0.8375], ["O", 0.8067, 0.1451, 0.4944], ["O", 0.4558, 0.9503, 0.5523], ["N", 0.6171, 0.0087, 0.6913], ["Ga", 0.1894, 0.954, 0.6027], ["O", 0.4034, 0.1319, 0.6679], ["O", 0.6414, 0.432, 0.9492], ["N", 0.5411, 0.666, 0.8255], ["Ga", 0.9306, 0.3466, 0.6088], ["O", 0.0805, 0.11, 0.4755], ["O", 0.5117, 0.1279, 0.4961], ["Ga", 0.6469, 0.4322, 0.5368], ["N", 0.6383, 0.5213, 0.6785], ["O", 0.9019, 0.7355, 0.8849], ["Hf", 0.4433, 0.2753, 0.7725], ["O", 0.5066, 0.4116, 0.803], ["O", 0.2855, 0.0795, 0.5137], ["Ga", 0.5206, 0.7886, 0.4938], ["O", 0.2977, 0.9438, 0.9068], ["O", 0.3703, 0.31, 0.5442], ["Ga", 0.5833, 0.0379, 0.811], ["Ga", 0.7654, 0.2172, 0.8309], ["Ga", 0.3819, 0.2438, 0.9262], ["Hf", 0.9979, 0.2126, 0.7902], ["O", 0.4894, 0.1508, 0.5872], ["O", 0.1167, 0.418, 0.9408], ["O", 0.1404, 0.6532, 0.4617], ["Ga", 0.5058, 0.8263, 0.8249], ["Ga", 0.1946, 0.732, 0.5985], ["O", 0.8054, 0.9521, 0.7491], ["O", 0.3484, 0.6248, 0.5045], ["O", 0.1716, 0.4774, 0.7437], ["Ga", 0.3176, 0.9241, 0.5262], ["O", 0.9979, 0.6131, 0.9426], ["Ga", 0.0501, 0.5391, 0.5583], ["O", 0.5428, 0.1873, 0.8096], ["O", 0.8469, 0.0016, 0.9442], ["O", 0.0526, 0.3723, 0.7929], ["Ga", 0.0348, 0.0191, 0.8482], ["Ga", 0.4649, 0.3282, 0.587], ["O", 0.529, 0.4852, 0.5071], ["Ga", 0.492, 0.4809, 0.9386], ["Ga", 0.6941, 0.6844, 0.8049], ["Ga", 0.0563, 0.6996, 0.9006], ["O", 0.5878, 0.8816, 0.9465], ["O", 0.6241, 0.6488, 0.9874], ["N", 0.0184, 0.2373, 0.6363], ["Ga", 0.6538, 0.6874, 0.5741], ["N", 0.1694, 0.8427, 0.6366], ["O", 0.3153, 0.7992, 0.5734], ["Hf", 0.0838, 0.8773, 0.7739], ["N", 0.2948, 0.3373, 0.6296], ["O", 0.8079, 0.605, 0.83], ["O", 0.8252, 0.6366, 0.6816], ["Ga", 0.3988, 0.2853, 0.6664], ["O", 0.793, 0.3759, 0.6346], ["N", 0.9705, 0.5039, 0.6058], ["Ga", 0.5476, 0.5567, 0.6311], ["O", 0.039, 0.8273, 0.9363], ["O", 0.0602, 0.0581, 0.9008], ["O", 0.7887, 0.1651, 0.6067], ["O", 0.276, 0.2887, 0.4804], ["Ga", 0.4416, 0.935, 0.9416], ["O", 0.2227, 0.9544, 0.762], ["O", 0.1092, 0.1533, 0.8292], ["Ga", 0.1279, 0.2747, 0.9258], ["Ga", 0.4506, 0.5595, 0.7953], ["Ga", 0.2099, 0.4154, 0.7929], ["Ga", 0.0444, 0.5911, 0.6458], ["Ga", 0.5801, 0.8714, 0.6658], ["Ga", 0.3803, 0.1985, 0.5065], ["Ga", 0.0368, 0.8655, 0.6648], ["N", 0.445, 0.6336, 0.9285], ["Ga", 0.4639, 0.8182, 0.5865], ["O", 0.6175, 0.306, 0.5665], ["Ga", 0.2014, 0.6129, 0.5095], ["O", 0.4677, 0.9199, 0.6295], ["O", 0.4698, 0.2381, 0.8807], ["O", 0.4117, 0.5596, 0.6629], ["O", 0.9092, 0.5481, 0.5311], ["Ga", 0.6814, 0.2787, 0.6167], ["O", 0.8013, 0.7191, 0.589], ["Ga", 0.8263, 0.7493, 0.6416]]}, "definitions": "The barrier for holes is the channel's valence edge less the insulator's, and that for electrons is the insulator's conduction edge less the channel's. By our own rule, the glass's valence edge passes over one filled level for every 20 anions, which in oxides usually puts it 0.2 to 0.7 eV under the highest, and with nitrogen can put it further. Its conduction edge passes over up to as many empty levels that are spread over fewer than ten atoms.", "run_times": ["r²SCAN and HSE06 on the channel's crystal in our DFT code (8 atoms): 118 s on 16 vCPUs (AMD EPYC).", "melt, quench and vibrations of the glass with PET-MAD, 6 runs (123 atoms): 2,699 to 3,093 s each on 4 vCPUs (AMD EPYC).", "r²SCAN relaxation of the glass in our DFT code, 6 runs (123 atoms): 178 to 800 s each on 16 vCPUs (AMD EPYC, Intel Xeon).", "levels of the glass in our DFT code, once with HSE06 and twice with dielectric-dependent PBE0, 6 runs (123 atoms): 485 to 1,873 s each on 16 vCPUs (AMD EPYC, Intel Xeon).", "melt and quench of the insulator on the channel with PET-MAD, 10 runs (277 atoms): 645 to 2,672 s each on 16 vCPUs (AMD EPYC, Intel Xeon).", "r²SCAN relaxation of the stack in our DFT code, 10 runs (277 atoms): 356 to 872 s each on 16 vCPUs (Intel Xeon)."]}